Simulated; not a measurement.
{"formula": "NdAlH6", "space_group": "R-3m", "property": "orbital make-up of the electronic states", "method": {"name": "r²SCAN, with Löwdin's projections of the states", "program": "our DFT code", "known_error": "In our tests on 61 crystals, our DFT code and VASP agreed within 0.05 eV on a centre and 1 point on a share nine times in ten, but another choice of orbitals often changes a share by 10 to 60% of itself, and typically moves a centre by 0.1 eV, or by 0.3 for an early metal's d and 0.7 for a metal's p."}, "notes": ["Our DFT code projects the states on free atoms' orbitals, made orthogonal by Löwdin's method, and our own script averages over energy, so counts and shares are approximate.", "A shell's centre is the mean energy of the middle 80% of its filled states, over all its element's atoms, and its marks are the means around their 10% and 90% points. Its count includes its share of the bonds, so a formally empty shell has one too.", "Energies are from the valence-band top, and states are counted down to −12 eV, or −17 for Nd 5d and Al 3p. A shell may have gaps between its marks, so its centre is a mean and needn't be a level. Weight in a distant band can pull a mark far out, and the centre too.", "The shares of the highest filled and the lowest empty state are means over any states that are degenerate with them. Those within 0.3 eV can differ, since a flatter band nearby can outweigh that state.", "The rest of the states lies in shells that aren't named, such as most elements' outer s, or in no orbital, as between the atoms. Most metals' empty p shells aren't projected on, so their neighbours' counts and shares take in part of that weight.", "The d shell of Nd is wide enough to take in part of the neighbours' states, so its weight in the filled states can be too high.", "The remaining notes are on the crystal's structure and ground state.", "Nd is calculated as trivalent, with its 4f electrons held in the core, so their moment and levels are left out. Its PAW file is pslibrary's, regenerated with an added f projector that was set by agreement with VASP.", "The gap in r²SCAN is usually too narrow, but the 4f levels that are left out, above all Pr's and Tb's, can really lie inside a wide gap, and make the real one narrower still."], "values": {"filled_shells": {"Nd 5d": {"electrons_per_atom": 1.9, "centre_eV": -2.68, "lower_mark_eV": -5.3, "upper_mark_eV": -0.7}, "Al 3p": {"electrons_per_atom": 1.8, "centre_eV": -3.34, "lower_mark_eV": -4.9, "upper_mark_eV": -1.5}, "H 1s": {"electrons_per_atom": 1.2, "centre_eV": -2.73, "lower_mark_eV": -6.2, "upper_mark_eV": -0.5}}, "shares_within_0.3_eV_of_the_valence_band_top_percent": {"H 1s": 87, "Nd 5d": 7, "Al 3p": 1, "the rest": 4}, "shares_within_0.3_eV_of_the_conduction_band_bottom_percent": {"Nd 5d": 84, "H 1s": 2, "Al 3p": 1, "the rest": 13}, "shares_of_the_highest_filled_state_percent": {"H 1s": 94, "the rest": 6}, "shares_of_the_lowest_empty_state_percent": {"Nd 5d": 73, "H 1s": 2, "the rest": 25}}, "structure": {"cell": {"a": 6.426, "c": 6.185}, "sites": [["Nd", "3a", 0, 0, 0], ["Al", "3b", 0, 0, 0.5], ["H", "18h", 0.1192, 0.8808, 0.6762]], "relaxed_in": "r²SCAN", "starting_structure": "a calculated one from the Materials Project"}, "ground_state": {"method": "r²SCAN", "program": "our DFT code", "energy_above_hull_meV_per_atom": 0, "magnetic_order_without_4f_moments": "none"}, "run_times": {"this_property": ["Our DFT code, r²SCAN single point with density of states (8 atoms, 6×6×6 k-mesh, 14×14×14 k-mesh for the density of states): 4 s on 16 vCPUs (AMD EPYC)."]}}